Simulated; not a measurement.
{"formula": "SiI4", "space_group": "Pa-3", "property": "relaxed structure and ground state", "method": {"name": "revPBE+D3", "program": "dft", "in_general": "The crystal is relaxed with density functional theory in a plane-wave PAW code, using revPBE+D3, with spin. That is revPBE, a GGA functional, with the D3(BJ) correction for dispersion forces. DFT starts from a learned potential's guess (PET-MAD or PET-OMat) where that lies near the starting structure, and from the starting structure too where the guess goes far. A few collinear magnetic orders are tried wherever a moment survives, and the relaxation keeps the starting symmetry unless such an order lowers it. All this is at 0 K, for perfectly ordered crystals, without zero-point energy, spin–orbit coupling or a Hubbard U.", "caveats": ["Spin–orbit coupling, which is left out, may narrow this gap. In our tests on 207 iodides, pooled over methods from PBE and r²SCAN to hybrids and G₀W₀, it took 0.2 eV off the gap in the median, and up to 0.5."]}, "values": {"volume_Å3_per_atom": 39.63, "density_g_per_cm3": 4.49, "formation_energy_eV_per_atom": -0.316, "band_gap_eV": 2.59, "least_direct_gap_eV": 2.59, "magnetic_order": "none"}, "structure": {"cell": {"a": 11.66}, "sites": [["Si", "8c", 0.1281, 0.1281, 0.1281], ["I", "8c", 0.2493, 0.2493, 0.2493], ["I", "24d", 0.0031, 0.2501, 0.0103]], "relaxed_in": "revPBE+D3", "starting_structure": "a measured one from the Crystallography Open Database", "before_relaxation": {"space_group": "Pa-3", "cell": {"a": 11.98}, "sites": [["Si", "8c", 0.1307, 0.1307, 0.1307], ["I", "8c", 0.2471, 0.2471, 0.2471], ["I", "24d", 0.0081, 0.248, 0.02]]}}, "measured": ["Measured at an unlisted temperature: a = 11.980 Å (Monatshefte für Chemie 131, 813, 2000; COD 1525681). The relaxed volume is 7.8% smaller. In the measured cell, the relaxed fractional coordinates put every atom within 0.14 Å of its measured place."], "notes_on_the_results": {"notes": ["Relaxed SiI₄: space group Pa-3, 40 atoms in the primitive cell, 39.63 Å³ per atom, 4.49 g/cm³", "Neighbours: Si has 4 I (1 at 2.45 and 3 at 2.46 Å) [SiI₄ tetrahedron]. I1 has 1 Si at 2.45 Å. I2 has 1 Si at 2.46 Å.", "The strongest bonds, judged by their lengths, form separate SiI₄ groups, and the shortest contact between those is I–I at 4.07 Å.", "Formation energy: −0.316 eV per atom, from Si (space group Fd-3m) and solid I₂ (space group Cmce).", "Magnetism: no moments survive from a start with parallel spins.", "Band gap (revPBE+D3): 2.59 eV, direct, at Γ. Spin–orbit coupling, which is left out, may narrow this gap. In our tests on 207 iodides, pooled over methods from PBE and r²SCAN to hybrids and G₀W₀, it took 0.2 eV off the gap in the median, and up to 0.5."]}, "run_times": {"this_calculation": ["revPBE+D3 single point (40 atoms, 2×2×2 k-mesh, spin-polarised): 89 s on 4 vCPUs (AMD EPYC).", "revPBE+D3 relaxation, 2 runs (40 atoms): 20 s (2×2×2 k-mesh, 6 steps) and 23 s (32 k-points, 2 steps) on 16 vCPUs.", "revPBE+D3 single point with band energies (40 atoms, 2×2×2 k-mesh, bands at 6 k-points): 12 s on 16 vCPUs (AMD EPYC).", "revPBE+D3 single point with band energies (40 atoms, 2×2×2 k-mesh, bands at 2 k-points): 24 s on 4 vCPUs (AMD EPYC).", "s-dftd3, D3 dispersion energies at several volumes (40 atoms): 1 s on 4 vCPUs (Intel Xeon).", "Together these used 22 vCPU-minutes."]}}